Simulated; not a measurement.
{"formula": "Nd3Ni13B2", "space_group": "P6/mmm", "property": "sound speeds, the Debye temperature, and rough estimates of the thermal conductivity", "method": {"name": "Christoffel's equation for sound, starting from the crystal as relaxed in r²SCAN", "program": "VASP 6.6.1", "in_general": "The elastic constants, from strained cells in the ground state's own method, give the speeds and the Debye temperature. Cahill's model gives the conductivity of a glass, and Slack's formula a rough one for the crystal, with no scattering calculated and the anharmonicity guessed from Poisson's ratio. In our test on 51 measured crystals, with r²SCAN's elastic constants, Slack's was typically off by a factor of 2.6, either way. The ground state's own program gives the stresses. Our own scripts fit the elastic constants to them, and apply the published formulas.", "caveats": ["Our PAW files hold the 4f electrons of Nd in the core, as those of a trivalent ion, so its 4f moments and levels are left out unless a method treats that shell by name."]}, "values": {"longitudinal_sound_speed_of_a_polycrystal_in_km/s": null, "shear_sound_speed_of_a_polycrystal_in_km/s": null, "Debye_mean_of_the_sound_speeds_in_km/s": null, "highest_sound_speed_in_any_direction_in_km/s": null, "lowest_sound_speed_in_any_direction_in_km/s": null, "acoustic_impedance_of_a_polycrystal_in_MRayl": null, "Debye_temperature_from_the_elastic_constants_in_K": null, "least_lattice_thermal_conductivity_at_300_K_by_Cahill's_model_in_W/(m_K)": null, "lattice_thermal_conductivity_at_300_K_by_Slack's_formula_in_W/(m_K)": null}, "structure": {"cell": {"a": 4.992, "c": 10.827}, "sites": [["Nd", "1a", 0, 0, 0], ["Nd", "2e", 0, 0, 0.3273], ["Ni", "3g", 0.5, 0, 0.5], ["Ni", "4h", "1/3", "2/3", 0.3197], ["Ni", "6i", 0.5, 0, 0.1331], ["B", "2c", "1/3", "2/3", 0]], "relaxed_in": "r²SCAN", "starting_structure": "a measured one from the Crystallography Open Database"}, "notes_on_the_results": {"notes": ["Sound, from the elastic constants by VASP's r²SCAN: not settled, since a strained cell's calculation failed."]}, "run_times": {"this_calculation": ["The learned potential PET-OMat, finite-difference Hessian to precondition DFT's relaxation, 3 runs (36 atoms): 13 to 14 s each on 4 vCPUs (AMD EPYC), summing to 40 s.", "VASP, r²SCAN relaxation in a fixed cell for the elastic constants, 2 runs (36 atoms, 300 k-points, spin-polarised, 3 steps): 2.2 to 3.3 h each on 32 vCPUs (AMD EPYC).", "VASP, r²SCAN relaxation in a fixed cell for the elastic constants, unfinished (36 atoms, 300 k-points, spin-polarised): 5.0 h on 32 vCPUs (AMD EPYC).", "Together these used 337 vCPU-hours."]}}